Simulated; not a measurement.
{"formula": "La6Ir4Ag", "space_group": "Cmcm", "property": "relaxed structure and formation energy", "method": {"name": "r²SCAN", "program": "our DFT code", "known_error": "On alloys and other crystals with few anions or none in our tests, it missed measured formation enthalpies by 0.05 eV per atom and volumes by 1.5% on average. Its competing phases and elements may have used any of our builds. Put on one zero, their energies agreed within 0.13 meV per atom in nine of ten, but about one magnetic run in fifty ended in another state."}, "notes": ["A learned potential took the relaxation's first steps, and DFT finished it. No distortion of lower symmetry was looked for, except any that an order of spins or orbitals brings, so the crystal may be unstable against one.", "The values with spin–orbit coupling rest on a further run, with no atom moved. All the others leave it out. In our tests on six compounds, our DFT code and VASP differed by 0.01 eV per atom on average in the coupling's effect on the formation energy.", "The hull is built from a list of measured and predicted phases of these elements, in the same method. Most of those were relaxed by a learned potential and then loosely by DFT, which in a few left the potential's cell as it was.", "In our tests the cohesive energies of 22 transition metals missed by 0.4 eV per atom on average, and a compound carries its elements' errors in proportion.", "The states at the Fermi level are averaged over about 0.1 eV.", "A label such as La1 counts that element's sites, in the structure's order.", "The formation energy is relative to double hcp La, fcc Ir and fcc Ag.", "Our list of phases has no other structure of this formula, so none was compared."], "values": {"formation_energy_eV_per_atom": -0.662, "energy_above_hull_meV_per_atom": 45, "cohesive_energy_eV_per_atom": 5.66, "band_gap_eV": 0.0, "states_at_fermi_level_per_eV_per_atom": 0.54, "unenhanced_sommerfeld_coefficient_mJ_per_K2_per_mol_of_atoms": 1.27, "density_g_per_cm3": 9.08, "volume_Å3_per_atom": 28.44, "magnetic_order": "none", "formation_energy_with_spin_orbit_eV_per_atom": -0.618, "band_gap_with_spin_orbit_eV": 0.0, "states_at_fermi_level_with_spin_orbit_per_eV_per_atom": 0.55, "dimensions_of_bonding": 3, "is_polar": false, "nearest_neighbours_Å": {"La–Ir": 2.72, "La–Ag": 3.24}, "neighbours": {"La1": "6 Ir (4 at 2.99 and 2 at 3.10 Å) and 4 La at 3.92 Å", "La2": "2 Ir at 2.72 Å (137° apart) and 2 Ag at 3.24 Å", "La3": "5 Ir (2 at 2.92, 2 at 2.99 and 1 at 3.00 Å) and 1 Ag at 3.90 Å", "La4": "3 Ir (1 at 2.72 and 2 at 2.87 Å), 2 Ag at 3.37 Å and 8 La at 3.92 to 4.16 Å", "Ir1 and Ir2": "6 La at 2.72 to 3.10 Å [octahedron, uneven bonds, angles 82 to 95°]", "Ag": "8 La (2 at 3.24, 4 at 3.37 and 2 at 3.90 Å)"}, "lowest_mixture_of_other_formulas": [{"formula": "La4Ir3", "space_group": "I-43d", "share_of_atoms": 0.636, "formation_energy_eV_per_atom": -0.76, "structure_is_by_analogy": true}, {"formula": "La2IrAg", "space_group": "P2_1/m", "share_of_atoms": 0.364, "formation_energy_eV_per_atom": -0.613, "structure_is_by_analogy": true}], "energy_above_that_mixture_meV_per_atom": 45}, "structure": {"cell": {"a": 4.229, "b": 13.946, "c": 21.217}, "sites": [["La", "4a", 0, 0, 0], ["La", "4c", 0, 0.171, 0.25], ["La", "8f", 0, 0.2674, 0.5824], ["La", "8f", 0, 0.4648, 0.1539], ["Ir", "8f", 0, 0.0997, 0.1308], ["Ir", "8f", 0, 0.3641, 0.044], ["Ag", "4c", 0, 0.847, 0.25]], "relaxed_in": "r²SCAN", "before_relaxation": {"source": "a calculated one from the Alexandria database", "space_group": "Cmcm", "cell": {"a": 4.254, "b": 13.967, "c": 21.259}, "sites": [["La", "4a", 0, 0, 0], ["La", "4c", 0, 0.1724, 0.25], ["La", "8f", 0, 0.2658, 0.5824], ["La", "8f", 0, 0.4666, 0.1541], ["Ir", "8f", 0, 0.101, 0.1303], ["Ir", "8f", 0, 0.3647, 0.0432], ["Ag", "4c", 0, 0.8483, 0.25]]}}, "notes_on_the_results": {"notes": ["No lower state came from starting with parallel spins."]}, "run_times": {"relaxation_and_ground_state": ["The learned potential PET-MAD, first guess at the structure, which DFT may not use (22 atoms): 10 s on 4 vCPUs (Intel Xeon).", "Our DFT code, r²SCAN single point, 2 runs (22 atoms): 52 s (54 k-points, light settings) and 1.9 min (24 k-points, spin-polarised) on 4 vCPUs (Intel Xeon).", "Our DFT code, r²SCAN single point, 3 runs (22 atoms): from 16 s (160 k-points) to 44 s (54 k-points, spin-polarised, light settings) on 16 vCPUs, summing to 95 s.", "Our DFT code, r²SCAN relaxation (22 atoms, 96 k-points, 6 steps): 1.9 min on 16 vCPUs (Intel Xeon).", "Our DFT code, r²SCAN single point with band energies (22 atoms, 80 k-points, bands at 90 k-points): 56 s on 16 vCPUs (Intel Xeon).", "Our DFT code, r²SCAN single point with density of states (22 atoms, 54 k-points, 432-point k-mesh for the density of states): 43 s on 16 vCPUs (AMD EPYC).", "Our DFT code, r²SCAN+SOC single point with density of states (22 atoms, 54 k-points, 432-point k-mesh for the density of states): 2.1 min on 16 vCPUs (AMD EPYC).", "Together these used 2.1 vCPU-hours."]}}